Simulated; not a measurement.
{"material": "perovskite PbTiO₃, as a (110) film at 0% biaxial strain", "wanted": "its permittivity, soft modes and gap, as a capacitor's dielectric", "series": ["perovskite ATiO₃, as a (110) film at 0% biaxial strain: A changes", "perovskite PbTiO₃, as a (hkl) film at 0% biaxial strain: the film's plane changes", "perovskite PbTiO₃, as a (110) film under biaxial strain: the strain changes"], "method": "Plane-wave PAW DFT in VASP 6.6.1 (a patched build, r10), at 0 K and without spin, in a neutral periodic cell, Pb₄Ti₄O₁₂. It has a cutoff of 600 eV, mostly the GW potentials, a correction for Pulay stress, and 16 k-points, moved a quarter of a step off Γ. The learned potential PET-MAD searched for distortions from 34 shaken starts, in 2 orientations, and PBEsol relaxed its lowest minimum. Each functional relaxed the atoms and the lattice itself, and went on downhill wherever a vibration at Γ was unstable, alone or with a strain, whose stiffness was taken from the learned potential. So only distortions with this cell's period were tried. The film is a bulk cell with no surfaces, which can stretch and shear out of its plane. Its strain is counted from the stress-free cell's lattice in the same functional, made cubic at its own volume, and is positive in tension. Force constants are by central differences: along all 57 directions in PBEsol, and along the soft and polar ones (13 in r²SCAN+rVV10 and 13 in the LDA) in the others, with PBEsol's between the rest. Optical permittivities and Born charges are by perturbation theory, which VASP doesn't have for meta-GGAs. So each permittivity that is labelled r²SCAN+rVV10 has that functional's structure and forces, but PBEsol's optical part and Born charges on that structure. For fields of 1 MV/cm, the atoms are relaxed at fixed strain under the field's forces on their zero-field Born charges, with the symmetry that the field leaves. Gaps are on a finer mesh through Γ. A hybrid's is for the r²SCAN+rVV10 structure, as PBEsol's gap there plus the hybrid's change from it on a coarse mesh. The dielectric-dependent hybrid is PBE0 with its share of exact exchange set to 1 over PBEsol's mean optical permittivity there.", "definitions": "Permittivities are relative and at fixed strain, for one domain with classical ions at 0 K, and have no part from moving walls, hopping defects or carriers. a, b and c are the conventional axes of the ideal perovskite structure, as this cell deforms them. Where it shears them, values along a, b and c are along the three perpendicular directions that lie nearest to them. A mean is a third of the trace. A numerical range is for every force constant being 0.1 eV/Å² stiffer or softer, and a permittivity is given as over a value where a direction that carries a dipole is too flat to resolve. The permittivity between two fields is the change in electric displacement over the change in field, each applied to the relaxed cell. An axis's soft mode is the lowest transverse vibration that gives at least a tenth of the ions' permittivity along it, or else the one that gives most. Where several give about a tenth, a slight change in the forces can change which that is. Even with no strain, a film's plane can split equal vibrations, and so their share. Vibrations within 5 per cm of each other count as one. A negative frequency is an imaginary one. A polar distortion is one that allows a polarisation which the ions on their ideal sites wouldn't, and may be only a dopant's off-centring. Shifts are from the nearest ideal sites, less the anions' mean shift. Their polarisation has no part from the electrons, and includes that of the atoms that move around a dopant or vacancy, which isn't ferroelectricity. Space groups hold within 0.012 Å, and coordinations are Hoppe's effective ones. A cell's framework is the bonds of the cations on Ti's sites, up to 1.3 times each one's mean length. The cell counts as its phase while it keeps most of the ideal framework's bonds, gains few others, and keeps roughly its shape, so it may be tilted, distorted, or rebuilt around a dopant.", "known_errors": ["Against measurements, where the first method is judged by marks that were set beforehand. In these checks alone, a cell with any polar distortion counts as having a 1/ε of 0, since none of the measured crystals is ferroelectric.", "1/ε of titanates and KTaO₃ at room temperature, in r²SCAN+rVV10, PBEsol and the LDA: 5 values are off by a mean 46%, 61% and 32%, or with signs −43%, −61% and −12% (mark 20%). That misses. Scored again afterwards, with each polar cell's own permittivity: 5 values are off by a mean 36%, 42% and 32%, or with signs −33%, −41% and −12%.", "1/ε of rutile, titanates and BaZrO₃ under 50 K, in r²SCAN+rVV10, PBEsol and the LDA: 6 values are off by a mean 32%, 49% and 31%, or with signs −27%, −49% and −2.7% (mark 20%). That misses.", "1/ε between undoped oxides or their axes, in r²SCAN+rVV10, PBEsol and the LDA: 20 changes are off by 23%, 24% and 26% of their mean size (mark 50%); the sign is right in 20, 20 and 20 of 20 (mark 80%). That passes. Scored again afterwards, with each polar cell's own permittivity: 20 changes are off by 24%, 26% and 26% of their mean size; the sign is right in 20, 19 and 20 of 20.", "Whether a crystal, alloy or strained film is ferroelectric when cold, in r²SCAN+rVV10, PBEsol and the LDA: it's right in 17, 15 and 17 of 19 (mark 80%). That passes.", "Anatase's soft mode under strain, with no measurement on strained rutile, in r²SCAN+rVV10, PBEsol and the LDA: 3 changes are off by 113%, 121% and 62% of their mean size (mark 50%); the sign is right in 3, 3 and 3 of 3 (mark 100%). That misses.", "SrTiO₃'s permittivity between ±1 MV/cm at room temperature, from a fit that is probably extrapolated, and which of two directions in rutile a field lowers more, in r²SCAN+rVV10, PBEsol and the LDA: 1 value is off by 39%, 54% and 17%, or with signs 39%, 54% and 17% (mark 30%); the sign is right in 1, 1 and 1 of 1 (mark 100%). That misses.", "Undoped oxides' soft modes at room temperature, in r²SCAN+rVV10, PBEsol and the LDA: 11 values are off by a mean 17%, 27% and 15%, or with signs −14%, −27% and −9% (mark 15%). That misses.", "Lattice constants from rutile to RuO₂, IrO₂ and SnO₂, in r²SCAN+rVV10, PBEsol and the LDA: 6 changes are off by 10%, 17% and 16% of their mean size (mark 20%); the sign is right in 6, 6 and 6 of 6 (mark 100%). That passes.", "Undoped oxides' lattice constants at room temperature, in r²SCAN+rVV10, PBEsol and the LDA: 12 values are off by a mean 0.2%, 0.3% and 1.2%, or with signs −0.2%, −0.3% and −1.2% (mark 0.5%). That passes.", "Undoped oxides' optical permittivity, which for the first method is PBEsol's on its structure, in r²SCAN+rVV10, PBEsol and the LDA: 7 values are off by a mean 15%, 16% and 15%, or with signs 15%, 16% and 15% (mark 10%). That misses.", "Undoped oxides' gaps, mostly optical ones, in HSE06, the dielectric-dependent hybrid, r²SCAN+rVV10, PBEsol and the LDA: 18 values are off by a mean 8%, 6%, 29%, 42% and 40%, or with signs −2.6%, 3.0%, −29%, −42% and −40% (mark 10%); 11 changes are off by 38%, 20%, 38%, 48% and 43% of their mean size (mark 50%); the sign is right in 10, 11, 10, 9 and 10 of 11 (mark 80%). That passes.", "A ferroelectric cell's permittivity is that of one frozen domain. So a dopant or strain that makes it more polar can lower it here, and yet raise it at room temperature, by bringing the Curie point nearer. No such permittivity has a check against measurements.", "A finer k-mesh moved a soft mode's force constant by up to 0.1 eV/Å² in rutile, anatase and SrTiO₃, which is about 3% of a permittivity of 100, and 30% of one of 1,000. Equivalent axes can differ by as much. Four cases were repeated whole on finer meshes, which moved their gaps by under 1%.", "In the first 63 repeats in Quantum ESPRESSO, with other potentials, PBEsol's 1/ε differed by a median 3%. Soft crystals differed more: KTaO₃'s permittivity was about 330 here and 2,500 there, and BaO's 109 and 75.", "The learned potential slightly favours polar forms. Of the first 135 cells that were searched again from another seed, two ended lower, by 1 and 4 meV per formula unit. "], "doubts": ["Some of these results are doubtful; see the notes after them."], "static_permittivity_normal_to_the_film": {"r²SCAN+rVV10": 80.9, "PBEsol": 90.6, "LDA": 135}, "static_permittivity_along_a_b_c": {"r²SCAN+rVV10": [42.5, 116, 395], "PBEsol": [51.2, 123, 247], "LDA": [65.7, 208, 510]}, "mean_static_permittivity": {"r²SCAN+rVV10": 184, "PBEsol": 141, "LDA": 262}, "principal_static_permittivities": {"r²SCAN+rVV10": [27.4, 115, 410], "PBEsol": [27.9, 123, 271], "LDA": [36.1, 208, 540]}, "optical_permittivity_along_a_b_c": {"PBEsol on the r²SCAN+rVV10 structure": [6.96, 7.55, 7.31], "PBEsol": [6.99, 7.53, 7.27], "LDA": [7.31, 7.82, 7.63]}, "normal to the film": {"static_permittivity's_numerical_range": {"r²SCAN+rVV10": [76.5, 86.3], "PBEsol": [85.4, 96.7], "LDA": [123, 150]}, "permittivity_between_fields_of_±1_MV_per_cm": {"r²SCAN+rVV10": 82.5, "PBEsol": 92.1, "LDA": 142}, "polarisation_gained_in_each_field_uC_per_cm2": {"r²SCAN+rVV10": [7.99, 6.44], "PBEsol": [8.92, 7.21], "LDA": [15.1, 9.79]}, "energy_stored_in_each_field_J_per_cm3": {"r²SCAN+rVV10": [4.17, 3.13], "PBEsol": [4.63, 3.5], "LDA": [8.14, 4.59]}}, "soft_mode_along_a_b_c_per_cm": {"r²SCAN+rVV10": [56, 84, 56], "PBEsol": [61, 80, 61], "LDA": [48, 70, 48]}, "its_share_of_the_ions'_permittivity": {"r²SCAN+rVV10": [0.43, 0.65, 0.9], "PBEsol": [0.52, 0.64, 0.85], "LDA": [0.53, 0.78, 0.92]}, "the_cell's_lowest_and_highest_optical_vibration_per_cm": {"PBEsol": [45, 798]}, "gap_eV": {"r²SCAN+rVV10": 2.05, "PBEsol": 1.78, "LDA": 1.56, "HSE06": 2.95, "dielectric-dependent hybrid": 2.79}, "dielectric-dependent_hybrid's_share_of_exact_exchange": 0.137, "space_group": {"r²SCAN+rVV10": "P1, with a polar distortion", "PBEsol": "P1, with a polar distortion", "LDA": "P1, with a polar distortion"}, "a_b_c_A": {"r²SCAN+rVV10": [4.095, 3.867, 3.986], "PBEsol": [4.088, 3.862, 3.991], "LDA": [3.996, 3.85, 3.923]}, "angles_deg": {"r²SCAN+rVV10": [90.2, 90.2, 90.1], "PBEsol": [90.3, 90.3, 90.4], "LDA": [90.2, 90.2, 90.0]}, "volume_per_formula_unit_A3": {"r²SCAN+rVV10": 63.12, "PBEsol": 63.01, "LDA": 60.35}, "mean_polar_shift_of_Ti_along_a_b_c_A": {"r²SCAN+rVV10": [-0.291, 0.002, 0.064], "PBEsol": [-0.282, 0.009, 0.097], "LDA": [-0.239, -0.002, 0.065]}, "polarisation_of_the_ions'_shifts_by_formal_charges_uC_per_cm2": {"r²SCAN+rVV10": 53.2, "PBEsol": 53.2, "LDA": 46.4}, "mean_angle_at_the_anions_that_join_octahedra_deg": {"r²SCAN+rVV10": 167.1, "PBEsol": 166.7, "LDA": 168.6}, "as_a_film": {"normal_along_a_b_c": [0.69, 0.73, 0.0], "mean_stress_in_the_plane_GPa": {"r²SCAN+rVV10": 2.2, "PBEsol": 2.4, "LDA": 1.3}, "energy_over_the_stress-free_cell_meV_per_formula_unit": {"r²SCAN+rVV10": 24.9, "PBEsol": 29.0, "LDA": 9.9}}, "what_explains_them_in_r²SCAN+rVV10": {"by_element": {"Pb": {"mean_bond_A": 2.659, "shortest_bond_A": 2.486, "coordination": 8.5, "largest_shift_A": 0.45, "mean_PBEsol_born_charge_along_a_b_c_e": [3.49, 3.76, 3.73]}, "Ti": {"mean_bond_A": 1.925, "shortest_bond_A": 1.775, "coordination": 4.9, "largest_shift_A": 0.3, "mean_PBEsol_born_charge_along_a_b_c_e": [5.42, 6.33, 5.93]}, "O": {"largest_shift_A": 0.02, "mean_PBEsol_born_charge_along_a_b_c_e": [-2.97, -3.37, -3.22]}}, "framework's_bonds": {"ideal": 24, "lost": 0, "new": 0}, "valence_edge": {"over_the_mean_potential_at_the_oxygen_cores_eV": 122.96, "elements'_shares": {"O": 0.66, "Pb": 0.33}}, "conduction_edge": {"over_the_mean_potential_at_the_oxygen_cores_eV": 125.02, "elements'_shares": {"Ti": 0.97}}}, "changes": {"from": "perovskite PbTiO₃, stress-free", "1000 over the mean static permittivity": {"r²SCAN+rVV10": -9.2, "PBEsol": -9.1, "LDA": -4.2, "methods_agree_on_the_sign": "yes"}, "the gap, in eV": {"r²SCAN+rVV10": -0.01, "PBEsol": 0.08, "LDA": 0.03, "HSE06": -0.02, "dielectric-dependent hybrid": -0.05, "methods_agree_on_the_sign": "no"}}, "r²SCAN+rVV10_structure": {"cell_A": [[4.094, -0.121, -4.001], [4.094, -0.121, 3.971], [-0.215, -7.73, 0.03]], "fractional_positions": {"Pb": "0.9578 0.9693 0.4996; 0.9578 0.9693 0.9996; 0.4578 0.4693 0.4996; 0.4578 0.4693 0.9996", "Ti": "0.9779 0.4870 0.7499; 0.9779 0.4870 0.2499; 0.4779 0.9870 0.7499; 0.4779 0.9870 0.2499", "O": "0.0250 0.5164 0.5001; 0.0250 0.5164 0.0001; 0.2706 0.2643 0.7502; 0.5250 0.0164 0.5001; 0.2706 0.2643 0.2502; 0.5250 0.0164 0.0001; 0.2686 0.7630 0.7501; 0.2686 0.7630 0.2501; 0.7686 0.2630 0.7501; 0.7706 0.7643 0.7502; 0.7686 0.2630 0.2501; 0.7706 0.7643 0.2502"}}, "notes_on_the_results": {"doubts": ["In r²SCAN+rVV10, PBEsol and the LDA the cell is polar, so its permittivity may be a frozen ferroelectric's, and far from that at room temperature."]}, "run_times": ["a search with the learned potential PET-MAD, 2 runs (20 atoms): 76 to 87 s each on 16 vCPUs (AMD EPYC).", "PBEsol relaxation in VASP, 4 runs (20 atoms): 95 to 413 s each on 16 vCPUs (AMD EPYC).", "PBEsol forces on displaced atoms in VASP, 3 runs (20 atoms): 895 to 1,532 s each on 16 vCPUs (AMD EPYC).", "r²SCAN+rVV10 relaxation in VASP, 2 runs (20 atoms): 898 to 903 s each on 16 vCPUs (AMD EPYC).", "PBEsol permittivity and Born charges by perturbation theory in VASP, 3 runs (20 atoms): 876 to 1,710 s each on 16 vCPUs (AMD EPYC, Intel Xeon).", "r²SCAN+rVV10 forces on displaced atoms in VASP, 5 runs (20 atoms): 616 to 1,144 s each on 16 vCPUs (AMD EPYC, Intel Xeon).", "r²SCAN+rVV10 relaxation under constant forces in VASP, 2 runs (20 atoms): 1,053 to 1,107 s each on 16 vCPUs (AMD EPYC).", "r²SCAN+rVV10 levels on a fine mesh in VASP (20 atoms): 402 s on 16 vCPUs (AMD EPYC).", "PBEsol relaxation under constant forces in VASP, 2 runs (20 atoms): 259 to 268 s each on 16 vCPUs (AMD EPYC).", "PBEsol levels on a fine mesh in VASP, 3 runs (20 atoms): 129 to 250 s each on 16 vCPUs (AMD EPYC, Intel Xeon).", "LDA relaxation in VASP, 2 runs (20 atoms): 416 to 854 s each on 16 vCPUs (AMD EPYC).", "LDA forces on displaced atoms in VASP, 2 runs (20 atoms): 901 to 1,448 s each on 16 vCPUs (AMD EPYC).", "LDA permittivity and Born charges by perturbation theory in VASP (20 atoms): 741 s on 16 vCPUs (AMD EPYC).", "LDA relaxation under constant forces in VASP, 2 runs (20 atoms): 284 to 294 s each on 16 vCPUs (AMD EPYC).", "LDA levels on a fine mesh in VASP (20 atoms): 128 s on 16 vCPUs (Intel Xeon).", "HSE06 single point in VASP, 2 runs (20 atoms): 475 to 578 s each on 32 vCPUs (AMD EPYC, Intel Xeon).", "dielectric-dependent hybrid single point in VASP (20 atoms): 478 s on 32 vCPUs (AMD EPYC)."]}